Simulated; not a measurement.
{"formula": "CsKTiSeS2", "space_group": "C2/m", "property": "Bader charges", "method": {"name": "r²SCAN+rVV10, with Bader's analysis of the density", "program": "our DFT code", "known_error": "In our tests on over 100 crystals, our DFT code's and VASP's mean charges of an element differed by 0.01 e in the median, and by about 0.3 e at most, in perchlorates, where our DFT code's match a calculation with all the electrons."}, "notes": ["A Bader charge is not an oxidation state: in a salt it's usually smaller, and in an alloy it also counts how the atoms share the space.", "Our own script averages the atoms' charges, and gives any maximum of the density on a bond between two like atoms of a non-metal or metalloid to those atoms.", "The remaining notes are on the crystal's structure and ground state.", "The gap in r²SCAN+rVV10 is typically 20 to 30% too narrow, by our tests."], "structure": {"cell": {"a": 13.861, "b": 7.053, "c": 9.983, "beta": 127.32}, "sites": [["Cs", "4i", 0.1902, 0, 0.8145], ["K", "4i", 0.4154, 0, 0.6501], ["Ti", "4i", 0.1211, 0, 0.1872], ["Se", "4i", 0.3157, 0, 0.2576], ["S", "4g", 0, 0.244, 0], ["S", "4i", 0.1259, 0, 0.4105]], "relaxed_in": "r²SCAN+rVV10", "starting_structure": "a calculated one from the Open Quantum Materials Database"}, "values": {"mean_charges_e": {"Cs": 0.81, "K": 0.83, "Ti": 1.76, "Se": -1.12, "S": -1.14}, "mean_basin_volumes_Å3": {"Cs": 39.3, "K": 22.5, "Ti": 10.5, "Se": 44.5, "S": 38.5}}, "ground_state": {"method": "r²SCAN+rVV10", "program": "our DFT code", "energy_above_hull_meV_per_atom": 41, "magnetic_order": "none"}, "notes_on_the_results": {"notes": ["The remaining notes are on the crystal's structure and ground state.", "The crystal's relaxation began in space group P-1 with 12 atoms in the primitive cell, and ended within 0.03 Å of the higher symmetry of space group C2/m."]}, "run_times": {"this_property": ["Our DFT code, r²SCAN+rVV10 single point with Bader charges (12 atoms, 120 k-points): 24 s on 16 vCPUs (Intel Xeon)."]}}